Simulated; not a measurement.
{"formula": "La2MgGa6", "space_group": "P-3m1", "property": "optical response and colour of a metal", "method": {"name": "r²SCAN", "program": "dft", "known_error": "In our tests on 21 metals, its reflectance near 633 nm missed the measured one by 4 percentage points in the median, but by 19 to 28 in copper, TiN and AuAl₂, and in an earlier test by 38 in VN."}, "notes": ["The spectrum is that of independent particles, without local fields or spin–orbit coupling. The free electrons' damping isn't calculated, but taken as 0.1 eV. The transitions between bands are smeared by 0.1 eV, and their lifetimes, which would smooth peaks and dips, are left out.", "A reflectance is a flat surface's at normal incidence, and the colour is that of its mirror reflection in daylight. They and ε are means over polarisations. The film is free-standing and has that mean ε, and the sunlight is AM1.5G. The sphere is far smaller than the wavelength, and a value for a range is a mean over photon energy.", "r²SCAN misplaces the f levels of La, so the transitions from or to them are unreliable.", "The lowest plasmon is taken as the first energy at which ε₁ rises through zero with an ε₂ under 2, or under 5 if that zero is sharp. The strongest peak of energy loss can lie far higher. Over 8 eV ε₁ often grazes zero, so the plasmon can be many eV wide, and another zero could have counted. Its energy hasn't been tested against measurement."], "structure": {"cell": {"a": 6.115, "c": 5.886}, "sites": [["La", "2d", "1/3", "2/3", 0.1532], ["Mg", "1a", 0, 0, 0], ["Ga", "6i", 0.1823, 0.8177, 0.6558]], "relaxed_in": "r²SCAN", "starting_structure": "a calculated one from the Alexandria database"}, "values": {"unscreened_plasma_energy_of_free_electrons_eV": 3.44, "least_unscreened_plasma_energy_over_polarisations_eV": 3.01, "polarisation_of_plasmon_and_onset": "across c", "lowest_plasmon_eV": 13.25, "interband_onset_eV": null, "reflectance_percent": {"450 nm": 63, "550 nm": 64, "633 nm": 63, "650 nm": 63}, "permittivity_at_633_nm": {"ε1": -3.9, "ε2": 31}, "interband_ε2": {"0.5 eV": 52, "0.75 eV": 43, "1 eV": 58, "1.25 eV": 46, "1.5 eV": 38, "2 eV": 31, "3 eV": 18, "5 eV": 6.4}, "plasmonic_quality_−ε1/ε2_at_633_nm": 0.12, "colour_CIELAB": {"L*": 84, "a*": -1, "b*": 1, "C*": 1}, "sunlight_absorbed_by_an_opaque_piece_percent": 36, "daylight_through_a_10_nm_film_percent": 15, "width_of_hyperbolic_range_eV": 0.0, "absorption_of_a_small_sphere_in_water_um2_per_um3": {"400 to 700 nm": 11, "700 to 1350 nm": 3.2}, "mean_interband_ε2_from_800_to_2500_nm": 46}, "ground_state": {"method": "r²SCAN", "program": "dft", "energy_above_hull_meV_per_atom": 41, "magnetic_order": "none"}, "notes_on_the_results": {"notes": ["The free electrons' plasma energy is 3.44 eV (3.6 across c and 3.0 along c). The plasmon is given for light polarised across c, where the crystal conducts best. That polarisation's ε₁ first rises through zero at 0.65 eV, but with an ε₂ of 52 that is too damped to count as a plasmon. The lowest zero that is sharp, or has little loss, is the plasmon at 13.25 eV.", "Up to 8 eV, the mean ε₂ of the transitions between bands has a local peak of 59 at 1.0 eV. For light polarised across c, the ε₂ of the transitions between bands is already over 1 at 0.3 eV, the lowest energy that is looked at, so no onset is given. A clear window, in which it stays under 1 just above the plasmon, is looked for only where the plasmon lies under 5 eV.", "At 633 nm, by axis, ε is −11 + 33i across c and 9.5 + 27i along c. Depending on the polarisation, it reflects 67% across c and 54% along c, a contrast of 13 points.", "The absorption of a small sphere of it in water has no strong, clear peak between 0.5 and 5 eV, but rises to 69 μm² per μm³ by 5 eV. The sphere's plasmon needs ε₁ near −3.5 and a small ε₂.", "From 1.10 eV to 2.70 eV, ε₁ is negative for one polarisation and positive for another, and that is the widest of several such stretches. But to count as hyperbolic it has to be larger in size than ε₂ in both, and no such range is 0.05 eV wide. Within that stretch it comes nearest at 2.01 eV, where ε is −11 + 33i across c and 9.0 + 27i along c."]}, "run_times": {"this_property": ["r²SCAN single point with independent-particle optics (9 atoms, 384 k-points, 135 bands, k·p interpolation between the k-points): 74 s on 4 vCPUs (AMD EPYC)."]}}